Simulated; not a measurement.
{"property": "core-level binding energies and their shifts (XPS)", "surface": "hydroxylated monoclinic ZrO₂(-111), with 4.5 bridging OH per nm²", "species": "XeF2 (xenon difluoride), after a reaction on the surface. It is split into Xe (with no bond to the surface) and 2 × F (bonded to the surface's Zr). Within the adsorbate 2 Xe–F bonds opened. Within the slab 1 Zr–O bond opened and 1 O–O bond formed.", "structure_from": "r²SCAN+rVV10 in our DFT code relaxed it, after a search with a learned potential. That search was for the whole adsorbate and met this product on the way, so other products may lie lower, and the barrier to it wasn't calculated. In that functional it lies at -3.25 eV from the clean slab and the free adsorbate.", "series": ["Core levels of the products of the adsorption of fluorinating gases on hydroxylated monoclinic ZrO₂(-111), with 4.5 bridging OH per nm², changing the gas", "Core levels of the products of the adsorption of XeF2 on hydroxylated crystalline oxides, changing the oxide", "Core levels of the products of the adsorption of XeF2 on monoclinic ZrO₂(-111), changing how the surface is ended"], "slab": "The slab was cut from the bulk crystal, with 3 trilayers, of which the lowest is held. Water was split on it, at places that were sought with the learned potential PET-MAD and ranked in r²SCAN+rVV10. Its back has the same ending, which is held too. Here its cell has 12 H, 78 O, 36 Zr, Xe and 2 F in all, on 1.33 nm², which makes 0.75 of the added species per nm². Every OH bridges two Zr, whereas half of those on the like face of HfO₂ are terminal, so the two differ in their sites as well as their cation.", "definition": "A binding energy is the energy that takes one electron out of that atom's core shell, with the other electrons relaxed and the nuclei held, as in the main line of an X-ray photoelectron spectrum (XPS). It counts from the clean face's vacuum level, with the substrate's own lines held where they are on the clean face, as spectra are aligned in practice. A measured spectrum counts from the sample's Fermi level, and so lies several eV lower, so it's the distances between the lines here, the substrate's included, that compare with one. A shift is this line less the other, so that a positive one is a higher binding energy. Its initial-state part is the change in the depth of the shell's Kohn–Sham level without a hole, and its final-state part is the rest, which is negative where the hole is better screened. Satellites, multiplets and vibrations are left out.", "method": "Plane-wave PAW DFT in VASP 6.6.1, in r²SCAN, HSE06 and PBEsol, all on that one structure, with a cutoff of 450 eV, real-space projectors, Gaussian smearing of 0.05 eV, the Γ point, and the Coulomb kernel cut off across the vacuum. The PAW files are H, O, Zr_sv, Xe_GW and F. Each energy is the difference of two self-consistent total energies, with and without the hole (ΔSCF). The hole is spherical and has no spin, and the rest of the core is frozen. The runs have no spin. The electron leaves the slab. Our own classical correction turns the thin slab, with a hole in every cell, into a thick solid with one hole. It treats the hole as a charge in a layered dielectric (after Komsa and Pasquarello, Phys. Rev. Lett. 110, 095505, 2013), whose permittivity is the slab's own answer to a field in r²SCAN. With a hole the bands' fillings are held, with few or no empty bands, so VASP's warnings of too few bands and of their order are expected. The energy is minimised until a step gains under 3 meV, or for at most 16 steps (twice, if those still gain over 30), in PBEsol from the ground state's orbitals, and then in each other functional from the last one's. That aims at the state which grows out of the ground state, though where the hole pulls an empty level down, electrons can drift into it. Charges are Bader's, from critic2, and count the hole's own. They're only a rough guide to a shift, since a hole makes its atom's basin swell, and the border between two atoms of one element moves easily. So a species' gain of Bader electrons overstates what the hole draws from the slab, most of all where its atom is bonded to the surface. A bond here is a distance within about 0.4 Å of the sum of two covalent radii.", "scale": "The calculation gives only differences, so each functional is made to match one measured line of each element, which no shift depends on: F 1s at 694.31 eV in HF gas (as given by Beach, 1985); Xe 3d5/2 at 676.7 eV in Xe gas (as given by Schippers et al., 2014); Zr 3d5/2 at 178.8 eV from the Fermi level in zirconium (as given by the X-Ray Data Booklet), with HSE06 made to match r²SCAN on ZrCl4 gas instead; O 1s at 539.9 eV in H2O gas (as given by Ozaki et al., 2016). ", "known_errors": "Our lab check was on OH, water and small molecules on oxides, half of them on TiO₂. r²SCAN missed 14 measured shifts between two lines of one element in one sample by 0.30 eV on average, or 11% of their mean size (HSE06 by 0.31 eV and PBEsol by 0.29 eV), and by 1.1 at most, and had the right sign in 14 of the 14 of 0.2 eV or more. It missed 4 distances between lines of unlike elements by 0.34 eV on average, or 0.16% (HSE06 by 0.26 eV and PBEsol by 0.53 eV), and by 0.5 at most. That met our own marks. It had no case like this one, with such a species on this sort of substrate, so these values' errors may be larger. A transition metal's own line in a compound is less sure: r²SCAN missed 6 measured shifts of Ti, Cr, Fe and Co between gases by 0.45 eV on average, or 18% (HSE06 by 0.30 eV). The scale of Zr is set in a metallic crystal, and carries over to other materials less well. On such scales r²SCAN's binding energies of gases were off from measurements by -0.1 to +0.1 eV for Sn, -1.2 to -0.3 eV for Ti, -1.1 to -0.3 eV for Cr, +0.3 to +0.4 eV for Fe and +0.2 to +0.9 eV for Co (at most 0.3%), and no other element was tested. A distance between such a line and another element's has that error too, and shifts between like compounds should be surer. On the molecules by which we chose the PAW files, r²SCAN's shifts differed on average from those of all-electron PySCF, whose whole core relaxes, by 0.03 eV for F (3%; 8 molecules; 0.01 eV in the final-state part alone), 0.04 eV for Xe (1%; 2 molecules; 0.05 eV in the final-state part alone), 0.05 eV for Zr (2%; 4 molecules; 0.05 eV in the final-state part alone) and 0.03 eV for O (2%; 8 molecules; 0.05 eV in the final-state part alone). In tests on a few insulators and semiconductors, a line moved by 0.03 eV on average and 0.16 at most with the holes twice as far apart, at the same coverage (21 holes, in PBEsol); by 0.03 eV on average and 0.10 at most with a thicker slab (9 holes, in PBEsol); by 0.01 eV on average and 0.08 at most with a finer k-mesh (15 holes, in PBEsol); by 0.03 eV on average and 0.13 at most with a cutoff of 600 eV and exact projectors (9 holes, in r²SCAN). Between our thin slabs of one compound, the distance of the substrate's own lines from each other varies by up to about 0.4 eV (0.7 in SrTiO₃). No shift of a surface species from a free molecule was checked against measurements, and such a one also has the error of the face's vacuum level. The lines are for this coverage, and include the field of the species in the other cells. In three PBEsol tests outside metals, a quarter of the coverage moved a line by 0.14 to 0.37 eV, or 14 to 27% of the species' change to the vacuum level. A line also depends on its structure: bonds 0.02 Å shorter moved one molecule's Hf 4f by 0.22 eV.", "not_calculated": "The lines of 1 further sort of atom in or beside the species.", "substrate": {"about": "Its own lines are of a hole on one atom near the clean slab's middle, which is only 5 Å under its outermost atoms, moved by their initial-state shifts to the mean of that element's atoms there.", "binding_energy_eV": {"Zr 3d5/2": {"r²SCAN": 186.1, "HSE06": 186.12, "PBEsol": 185.78}, "O 1s": {"r²SCAN": 534.66, "HSE06": 534.63, "PBEsol": 534.83}}, "standard_deviation_of_those_atoms'_levels_in_r²SCAN_eV": {"Zr": 0.05, "O": 0.22}, "electronic_permittivity_in_the_slab's_middle_in_r²SCAN": 4.9, "change_of_the_vacuum_level_from_the_clean_face's_in_r²SCAN_eV": 0.57}, "lines": [{"line": "F 1s", "atom": "F1", "which_is": "F, bonded to Zr of the surface", "atoms_like_it_with_itself": 2, "bond_lengths_ang": {"surface Zr": [1.94]}, "height_over_the_clean_face's_outermost_heavy_atom_ang": 1.0, "binding_energy_eV": {"r²SCAN": 688.24, "HSE06": 688.15, "PBEsol": 688.32}, "shifts": [{"from": "free XeF2's F bonded to Xe", "eV": {"r²SCAN": -3.11, "HSE06": -3.06, "PBEsol": -3.15}, "initial-state_part_in_r²SCAN_eV": -2.05, "final-state_part_in_r²SCAN_eV": -1.06}], "in_r²SCAN": {"bader_charge_without_and_with_the_hole_e": [-0.71, 0.02], "species'_gain_of_bader_electrons_with_the_hole": 0.26, "range_of_the_like_atoms'_initial-state_shifts_from_this_one_eV": [0.0, 0.27], "correction_for_the_hole's_images_already_included_eV": 2.53}}, {"line": "Xe 3d5/2", "atom": "Xe2", "which_is": "Xe (which has no bond to the surface)", "atoms_like_it_with_itself": 1, "height_over_the_clean_face's_outermost_heavy_atom_ang": 2.9, "binding_energy_eV": {"r²SCAN": 675.11, "HSE06": 675.07, "PBEsol": 675.12}, "shifts": [{"from": "free XeF2's Xe bonded to 2 F", "eV": {"r²SCAN": -4.5, "HSE06": -4.76, "PBEsol": -4.36}, "initial-state_part_in_r²SCAN_eV": -3.64, "final-state_part_in_r²SCAN_eV": -0.86}], "in_r²SCAN": {"bader_charge_without_and_with_the_hole_e": [0.02, 0.97], "species'_gain_of_bader_electrons_with_the_hole": 0.09, "correction_for_the_hole's_images_already_included_eV": 2.98}}, {"line": "Zr 3d5/2", "atom": "Zr3", "which_is": "surface Zr bonded to 6 O, and to F of the species", "atoms_like_it_with_itself": 1, "bond_lengths_ang": {"O": [2.08, 2.1, 2.12, 2.13, 2.33, 2.35], "species F": [2.0]}, "height_over_the_clean_face's_outermost_heavy_atom_ang": -1.5, "binding_energy_eV": {"r²SCAN": 185.98, "HSE06": 186.0, "PBEsol": 185.66}, "shifts": [{"from": "the substrate's own line", "eV": {"r²SCAN": -0.13, "HSE06": -0.13, "PBEsol": -0.12}, "initial-state_part_in_r²SCAN_eV": -0.35, "final-state_part_in_r²SCAN_eV": 0.22}], "in_r²SCAN": {"bader_charge_without_and_with_the_hole_e": [2.69, 2.76], "correction_for_the_hole's_images_already_included_eV": 2.24}}, {"line": "O 1s", "atom": "O4", "which_is": "surface O bonded to O and 3 Zr", "atoms_like_it_with_itself": 1, "bond_lengths_ang": {"O": [1.46], "Zr": [2.26, 2.31, 2.36]}, "height_over_the_clean_face's_outermost_heavy_atom_ang": -2.7, "binding_energy_eV": {"r²SCAN": 536.76, "HSE06": 536.82, "PBEsol": 536.87}, "shifts": [{"from": "the substrate's own line", "eV": {"r²SCAN": 2.09, "HSE06": 2.19, "PBEsol": 2.04}, "initial-state_part_in_r²SCAN_eV": 1.97, "final-state_part_in_r²SCAN_eV": 0.12}], "in_r²SCAN": {"bader_charge_without_and_with_the_hole_e": [-0.76, -0.46], "correction_for_the_hole's_images_already_included_eV": 2.21}}, {"line": "Zr 3d5/2", "atom": "Zr5", "which_is": "surface Zr bonded to 7 O, and to F of the species", "atoms_like_it_with_itself": 1, "bond_lengths_ang": {"O": "2.14 to 2.42", "species F": [1.94]}, "height_over_the_clean_face's_outermost_heavy_atom_ang": -0.9, "binding_energy_eV": {"r²SCAN": 186.43, "HSE06": 186.48, "PBEsol": 186.08}, "shifts": [{"from": "the substrate's own line", "eV": {"r²SCAN": 0.33, "HSE06": 0.36, "PBEsol": 0.3}, "initial-state_part_in_r²SCAN_eV": 0.04, "final-state_part_in_r²SCAN_eV": 0.29}], "in_r²SCAN": {"bader_charge_without_and_with_the_hole_e": [2.71, 2.77], "correction_for_the_hole's_images_already_included_eV": 2.3}}, {"line": "Zr 3d5/2", "atom": "Zr6", "which_is": "surface Zr bonded to 6 O", "atoms_like_it_with_itself": 1, "bond_lengths_ang": {"O": [2.03, 2.06, 2.1, 2.12, 2.18, 2.19]}, "height_over_the_clean_face's_outermost_heavy_atom_ang": -1.8, "binding_energy_eV": {"r²SCAN": 186.1, "HSE06": 186.13, "PBEsol": 185.78}, "shifts": [{"from": "the substrate's own line", "eV": {"r²SCAN": -0.01, "HSE06": 0.01, "PBEsol": -0.01}, "initial-state_part_in_r²SCAN_eV": -0.2, "final-state_part_in_r²SCAN_eV": 0.19}], "in_r²SCAN": {"bader_charge_without_and_with_the_hole_e": [2.65, 2.7], "correction_for_the_hole's_images_already_included_eV": 2.22}}], "agreement_of_the_functionals": {"shifts_whose_sign_they_agree_on": 5, "shifts_whose_sign_they_disagree_on": 0, "other_shifts_within_0.1_eV_of_zero_in_one_or_more": 1, "their_mean_span": "0.12 eV, or 7% of the shifts' mean size"}, "clean_face's_top_atoms'_binding_energies_in_r²SCAN_eV": ["O bonded to H and 2 Zr, 0.0 Å deep: 535.68", "O bonded to H and 2 Zr, 0.3 Å deep: 536.22", "Zr bonded to 7 O, 1.2 Å deep: 186.55", "O bonded to 3 Zr, 1.2 Å deep: 534.07", "Zr bonded to 6 O, 1.7 Å deep: 185.88", "O bonded to 4 Zr, 2.6 Å deep: 534.58", "Zr bonded to 7 O, 2.0 Å deep: 186.24", "O bonded to 3 Zr, 1.8 Å deep: 534.34", "O bonded to 3 Zr, 2.8 Å deep: 534.17"], "structure": {"about": "In Å, with z along the outward normal. The atoms with lines are numbered, and the rest of the species and the slab's nearest atoms follow.", "cell_ang": [[11.97, 0.0, 0.0], [-4.981, 11.115, 0.0], [0.0, 0.0, 23.0]], "atoms": ["F1 0.00 0.00 0.00", "Xe2 1.42 -3.10 1.80", "Zr3 -0.45 -4.35 -2.55", "O4 0.70 -1.41 -3.72", "Zr5 -0.17 -0.16 -1.93", "Zr6 -3.18 -1.73 -2.85", "F -0.88 -3.58 -0.76", "O -0.36 -2.06 -2.96", "H -1.75 -1.93 -0.58", "O -5.02 -2.37 -2.28", "O -2.07 -1.24 -1.18", "O 1.53 -3.76 -2.75", "O -0.59 -4.66 -4.62", "O -4.30 0.04 -2.81", "O -2.59 -3.72 -3.29", "O -1.81 -5.89 -2.04", "O 0.71 -6.11 -2.24", "O 1.29 1.34 -2.36", "O -1.24 1.69 -1.89", "O -3.49 -1.86 -5.00", "O -1.90 -0.12 -3.61", "O 1.72 -1.26 -1.40", "Zr 0.86 -1.54 -5.97", "H 1.96 -1.11 -0.48", "Zr 2.76 -2.14 -2.99", "O 2.85 -1.96 -5.15", "O -1.07 -2.11 -5.71", "O -0.20 0.30 -5.96", "H 3.13 -3.76 -0.57", "O 3.56 -0.13 -3.41", "Zr -6.26 -0.59 -2.70"]}, "run_times": ["the ground state of a slab in VASP, in PBEsol and then r²SCAN and then HSE06, with its answer to a field (129 atoms): 3,728 s on 16 vCPUs (AMD EPYC).", "a core hole of a slab in VASP, in PBEsol and then r²SCAN and then HSE06, 6 runs (129 atoms): 1,634 to 3,267 s each on 16 vCPUs (AMD EPYC, Intel Xeon)."]}